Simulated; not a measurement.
{"formula": "YAgS2", "space_group": "P3m1", "property": "Seebeck coefficient against doping and temperature", "of": {"carriers": "holes"}, "method": {"name": "Boltzmann equation at a constant relaxation time, on HSE06's bands with spin–orbit coupling, as our own script fitted them to its levels and r²SCAN's", "program": "The DFT code and BoltzTraP2 26.3.1", "known_error": "In our only tests with gaps over 1 eV in r²SCAN, on three oxides and TiCoSb, whose gaps reach 2.2 eV, it fell short of all 14 measured coefficients, typically by a third."}, "notes": ["BoltzTraP2 interpolated the bands from 495 k-points that symmetry leaves distinct, and misses further points near the edges by about 1 meV.", "Each mass is that of one parabolic band with as many holes and the same conductivity or Seebeck coefficient.", "The values without an axis are for grains of all orientations side by side.", "While one sign of carrier conducts, the coefficient depends on how the relaxation time changes with energy, and not on its length. The second set of values has scattering in proportion to the density of states, which in doped crystals missed measurements by more, nearly always falling short, and sometimes had the wrong sign.", "Doping only moves the Fermi level in the static crystal's bands, which is crude at 10²¹ per cm³. Phonon drag and polarons are left out, and whether the crystal can be so doped or so heated isn't calculated.", "The remaining notes are on the crystal's structure and ground state.", "r²SCAN puts Cu's and Ag's filled d levels too high, so such a compound's gap is typically 0.6 to 1.1 eV too narrow, and can close."], "caution": "Some of these results are doubtful; see the notes after them.", "structure": {"cell": {"a": 4.033, "c": 6.634}, "sites": [["Ag", "1a", 0, 0, 0], ["Y", "1b", "1/3", "2/3", 0.4217], ["S", "1a", 0, 0, 0.6283], ["S", "1c", "2/3", "1/3", 0.1869]], "relaxed_in": "r²SCAN", "starting_structure": "a calculated one from the Open Quantum Materials Database"}, "values": {"net_doping_per_cm3": [1e+18, 1e+19, 1e+20, 1e+21], "seebeck_coefficient_microvolt_per_K": {"300 K": [636, 438, 241, 74], "600 K": [710, 512, 315, 130], "900 K": [756, 558, 360, 171]}, "seebeck_coefficient_with_scattering_by_density_of_states_microvolt_per_K": {"300 K": [612, 414, 222, 66], "600 K": [690, 492, 295, 110], "900 K": [730, 531, 333, 141]}, "seebeck_coefficient_by_axis_microvolt_per_K": {"a": {"300 K": [638, 440, 244, 84], "600 K": [722, 524, 327, 144], "900 K": [772, 574, 377, 187]}, "c": {"300 K": [634, 436, 240, 66], "600 K": [702, 503, 306, 118], "900 K": [743, 544, 347, 156]}}, "conductivity_over_relaxation_time_1e18_per_ohm_m_s": {"300 K": [0.028, 0.28, 2.8, 25], "600 K": [0.026, 0.26, 2.6, 25], "900 K": [0.025, 0.25, 2.5, 25]}, "conductivity_over_relaxation_time_by_axis_1e18_per_ohm_m_s": {"a": {"300 K": [0.017, 0.17, 1.7, 16], "600 K": [0.017, 0.17, 1.7, 17], "900 K": [0.017, 0.17, 1.7, 18]}, "c": {"300 K": [0.05, 0.5, 4.9, 42], "600 K": [0.044, 0.44, 4.4, 40], "900 K": [0.041, 0.41, 4.1, 38]}}, "fermi_level_below_the_valence_band_top_eV": {"300 K": [-0.13, -0.07, -0.01, 0.11], "600 K": [-0.31, -0.19, -0.07, 0.1], "900 K": [-0.51, -0.33, -0.15, 0.07]}, "conductivity_mass_in_electron_masses": {"300 K": [1.0, 1.0, 1.0, 1.1], "600 K": [1.1, 1.1, 1.1, 1.1], "900 K": [1.1, 1.1, 1.1, 1.1]}, "seebeck_mass_in_electron_masses": {"300 K": [3.0, 3.0, 2.9, 2.6], "600 K": [2.7, 2.7, 2.7, 2.5], "900 K": [2.6, 2.6, 2.5, 2.5]}, "highest_power_factor_over_relaxation_time_1e10_W_per_m_K2_s": {"300 K": 19, "600 K": 43, "900 K": 72}, "doping_at_that_power_factor_per_cm3": {"300 K": 3e+20, "600 K": 7e+20, "900 K": 1e+21}, "seebeck_coefficient_at_that_power_factor_microvolt_per_K": {"300 K": 164, "600 K": 152, "900 K": 171}, "gap_of_these_bands_eV": 3.13}, "ground_state": {"method": "r²SCAN", "program": "dft", "energy_above_hull_meV_per_atom": 8, "magnetic_order": "none"}, "notes_on_the_results": {"notes": ["The bands are r²SCAN's, corrected by a fit to HSE06's own levels at 60 k-points. Near the edges the fit misses a point that is left out of it by about 5 meV, on average.", "The bands have a gap of 3.13 eV, against a gap of 2.49 eV in r²SCAN with spin–orbit coupling.", "Within 0.3 eV of their top, the valence bands have maxima at a point near k = (0.08, 0.08, 0) (one valley), at Γ (one valley, 0.01 eV lower), at Γ (one valley, 0.04 eV lower) and at Γ (one valley, 0.19 eV lower). Here k is in the reciprocal axes of the conventional cell. Valleys with a barrier of under 15 meV between them count as one.", "The highest power factor is sought among the dopings of 10¹⁷ to 10²¹ per cm³ that give the coefficient the carriers' own sign, and leave the Fermi level within 0.5 eV of the gap. At 900 K it is still rising at one of those limits.", "The remaining notes are on the crystal's structure and ground state.", "The crystal lies 8 meV per atom above another structure of this formula, one built by analogy with a form of YCuS₂, in space group Pnma."]}, "run_times": {"this_property": ["r²SCAN+SOC single point with band energies, 3 runs (4 atoms, 144 k-points): from 10 s (bands at 12 k-points) to 17 s (bands at 54 k-points) on 4 vCPUs, summing to 42 s.", "r²SCAN+SOC single point with band energies, 2 runs (4 atoms, 144 k-points): 13 s (bands at 263 k-points) and 19 s (bands at 229 k-points) on 16 vCPUs (AMD EPYC).", "Gaussian-process model of a hybrid's correction to the bands, 3 runs: 2 to 3 s each on 4 vCPUs (AMD EPYC), summing to 7 s.", "HSE06+SOC single point with band energies, 2 runs (4 atoms, 75 k-points, light settings): 58 s (bands at 20 k-points) and 80 s (bands at 28 k-points) on 16 vCPUs (AMD EPYC).", "BoltzTraP2, band interpolation and Boltzmann transport (4 atoms, 14 bands, 495 irreducible k-points): 9 s on 4 vCPUs (AMD EPYC).", "BoltzTraP2, band interpolation and search for valleys (4 atoms, 14 bands, 495 irreducible k-points): 4 s on 4 vCPUs (AMD EPYC).", "Together these used 49 vCPU-minutes."]}}